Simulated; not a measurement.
{"step": "Rh(MeCp)(chd)* + O* → Rh(chd)* + cyclo[C(CH3)(O)CHCHCHCH]*", "covered_by": "O*, 14 in the cell, or 7.9 a nm²", "abbreviations": {"MeCp": "methylcyclopentadienyl, C6H7", "chd": "1,3-cyclohexadiene, C6H8"}, "face": "Rh(211)", "about": "Part of a network of reactions for the thermal atomic layer deposition of Rh on itself. The slab was cut from the crystal at rev-vdW-DF2's lattice (a = 3.811 Å), and is 8.4 Å thick, with its lowest 50% of atoms held. It has (111) terraces three atoms wide, between (100) steps. In rev-vdW-DF2's tests of this slab with Cl, CO and an adatom, a finer k-mesh than the energies' moved an energy of adsorption by up to 0.02 eV (1.3%), a wider cell (where the site was the same) by 0.006 eV (0.4%), and more held layers by 0.03 eV (1.7%), where the percentages are of those energies' mean size. The clean slab has no moment in rev-vdW-DF2, but r²SCAN+rVV10 has a magnetic state that is 2 meV an atom lower, which isn't used.", "method": "Plane-wave PAW DFT in our DFT code. rev-vdW-DF2 made the structures and vibrations, from starts that learned potentials proposed, and r²SCAN+rVV10, optB88-vdW and RPBE are single points on those structures. optB88-vdW is close kin to rev-vdW-DF2, so their agreement shows little. RPBE has no dispersion, so it binds large fragments too weakly, to the slab and to each other. A star marks what is adsorbed. Energies are electronic, with no zero-point energy unless they say so. PET-MAD ran with D3 dispersion. The slab is Rh120, with its lowest 60 atoms held, in a cell of 1.78 nm² by 30 Å, with a dipole correction. Its k-mesh is 2×2 shifted for structures and 2×2 shifted for energies, which are extrapolated from a Gaussian smearing of 0.2 eV. Each energy had a search for lower electronic states. rev-vdW-DF2's also tested for a magnet, and the other methods have spin only where it found one. In a bond or a structure the slab's atoms are marked (s) and the layer's (l), and z is from the slab's highest atom under the layer alone. Atoms count as bonded within 1.22 times the sum of their covalent radii plus 0.1 Å, and hollows of different stacking aren't told apart. Wavenumbers are with the slab held still, so by the reduced mass the stretch of a bond to one of its atoms is too low, by up to about half where that atom is much the lighter. The layer is held still too, so the stretch of a heavy atom's bond to one of its light atoms can be several times too low. The layer's copies are spectators, and whatever the equation names is added to them. Every structure has that same count, which stay whole on the slab but are arranged anew, and its energy is taken against the layer alone, as its own search arranged it, which needn't be the lowest way. What is added can squeeze the spectators into the rest of a small cell, which can cost more than on a wide face at this coverage. Only a metal atom that is added, bare or in a complex, may bond to spectators, and not if one of its ligands is their like. Any other bond to one counts as another species, and so as another step. Whether such a layer would form, or last at a process's temperature, isn't tested here. Each reactant and product is at its lowest found, in a cell of its own with the whole layer. But Rh(MeCp)(chd)* was sought by landing the free molecule, so a lower form may lie behind a barrier. A path may pass through such a form, and the values still count from the given one.", "the_layer_alone_in_rev-vdW-DF2": {"copies_by_their_bonds": {"O to 3 Rh": 13, "O to 2 Rh": 1}}, "search": "The learned potential PET-MAD began 32 scans, and refined the lowest. DFT tried 2 of its lowest paths, and a lower one may exist. Moves between sites, of the spectators too, are taken to be faster than the step.", "known_errors": ["Against 15 barriers of small molecules on Ru, Rh, Ir and NiAl, derived from measurements (three are those of functionals that match molecular beams, one of them RPBE), the mean absolute error was 0.41 eV (46% of the mean size) in rev-vdW-DF2, 0.50 (55%) in r²SCAN+rVV10, 0.35 (39%) in optB88-vdW and 0.16 (18%) in RPBE. On average rev-vdW-DF2 put the 7 from the gas 0.56 eV (77%) too low, the 5 splittings on the surface 0.29 eV (31%) too low and the 3 recombinations 0.28 eV (22%) too high. In rev-vdW-DF2, 29 differences between them of over 0.2 eV (0.87 on average) were 58% off, and 86% had the right sign. So rev-vdW-DF2 missed our pass mark (0.2 eV and 25%, with differences under 50% off and 85% right in sign). RPBE met it. Trends between faces are barely tested. No measured case had a halogen, a precursor or a large ligand, or was on Mo or a silicide.", "In all 26 whole reactions that were checked against tabulated enthalpies (of metal halides, carbonyls and RuO₄), all four methods put the way from the gaseous precursor to the film too far uphill, by a mean 1.6 to 1.9 eV a molecule (47% to 57% of the mean size). Their spread doesn't show this error, and how it's shared among the steps is unknown.", "That check is of clean faces. Among spectators only two values were checked, water's binding among O on Ru and CO's barrier to burning among O on Rh (with 0.44 of a layer, against the measured 0.5), and the mean absolute error was 0.18 eV (20% of the mean size) in rev-vdW-DF2, 0.33 (37%) in r²SCAN+rVV10, 0.18 (21%) in optB88-vdW and 0.27 (30%) in RPBE. These are too few for a pass.", "A lower arrangement may exist. A fragment that is no step's reactant has seldom had such a start.", "Of 161 random states and tops on covered faces, a search twice as long from another seed found one lower by over 0.1 eV for 29 (18%), by 1.12 eV at most, and only a higher one for 25. It found one for 1 of the 2 that had none.", "In 14 random cases with no spin in the narrower cells, VASP's r²SCAN+rVV10 gave the saddles' heights over their two ends within 0.008 eV of this program's on average (1.0% of their mean size), and 0.04 eV at worst."], "outcome": "The top is a saddle that was converged on DFT's forces, with a negative curvature along its mode. DFT relaxations from its two sides gave the structures before and after it. Those could stop at 0.05 eV/Å, so either may be a shelf and no true minimum. It's the highest point of a path of several stages, not all of which DFT followed.", "rates": {"about": "By transition-state theory, at kT/h over the highest in free energy of the top and the two sides, with no tunnelling, diffusion or count of equivalent paths. Where two fragments meet, a constant is per site, and is to be multiplied by both coverages. The adsorbate's atoms vibrate harmonically on a rigid slab, with imaginary modes and those under 50 cm⁻¹ raised to that, which understates the entropy of what is loosely bound. They leave out the layer's own vibrations and the entropy of its arrangements. The products apart have no energy here, so no rise to them is counted.", "°C": [200, 300, 400]}, "in_rev-vdW-DF2": {"apart": {"Rh(MeCp)(chd)*": "Rh to 5 Rh; C to 1 Rh (×6)", "O*": "O to 3 Rh"}, "along_the_path": {"before": {"eV_against_the_top_on_the_structures_mesh": -0.17, "parting_Rh1–C11_Å": 2.19, "forming_C6–O29_Å": 2.83, "bonded": "Rh to 3 Rh; C to 1 Rh (×4); O to 2 Rh"}, "top": {"eV_against_the_top_on_the_structures_mesh": 0.0, "parting_Rh1–C11_Å": 2.19, "forming_C6–O29_Å": 2.14, "bonded": "Rh to 3 Rh; C to 1 Rh (×4); O to 2 Rh"}, "after": {"eV_against_the_top_on_the_structures_mesh": -0.57, "parting_Rh1–C11_Å": 2.21, "forming_C6–O29_Å": 1.48, "bonded": "Rh to 3 Rh; C to 1 Rh (×4); O to 2 Rh"}}, "at_the_top": {"bonds_to_the_slab_Å": {"Rh1–Rh(s)": [2.52, 2.67, 2.83], "C7–Rh(s)": [2.13], "C9–Rh(s)": [2.16], "C17–Rh(s)": [2.22], "C19–Rh(s)": [2.24], "O29–Rh(s)": [1.93, 1.98]}, "own_bonds_Å": {"C2–C6": 1.49, "C6–C7": 1.46, "C7–C9": 1.48, "Rh1–C11": 2.19, "C9–C11": 1.48, "Rh1–C13": 2.21, "C6–C13": 1.45, "C11–C13": 1.43, "Rh1–C15": 2.15, "C15–C17": 1.46, "C17–C19": 1.41, "C19–C21": 1.51, "C21–C24": 1.54, "Rh1–C27": 2.18, "C15–C27": 1.42, "C24–C27": 1.51}, "bader_charge_e": -0.12, "bader_charges_e": {"Rh1": 0.32, "C2": 0.04, "C6": 0.07, "C7": -0.1, "C9": -0.06, "C11": -0.1, "C13": -0.08, "C15": -0.06, "C17": -0.07, "C19": -0.08, "C21": 0.05, "C24": 0.04, "C27": -0.08, "O29": -0.73}, "work_function_eV": {"the_layer_alone": 5.82, "with_it": 4.57}, "wavenumbers_cm-1": "275i 70 88 93 120 129 134 142 165 173 189 209 213 238 263 317 324 347 364 389 401 425 467 512 535 561 583 603 623 715 746 759 780 797 811 825 828 882 888 898 906 924 942 955 968 972 991 998 1006 1042 1066 1120 1151 1161 1165 1203 1223 1261 1270 1279 1307 1330 1341 1352 1375 1380 1402 1409 1417 1429 1433 1464 2885 2920 2924 2958 2975 2981 2990 3022 3030 3033 3044 3048 3060 3084 3085", "to_the_nearest_spectators_Å": ["H10–O(l) 2.37", "C9–O(l) 2.55", "H18–O(l) 2.81"], "structure_Å": "Rh1 0.00 0.00 1.77; C2 1.12 3.80 3.39; H3 1.99 3.18 3.66; H4 1.48 4.65 2.80; H5 0.68 4.17 4.33; C6 0.10 3.02 2.64; C7 -0.87 3.61 1.73; H8 -1.21 4.63 1.95; C9 -1.89 2.57 1.45; H10 -2.94 2.88 1.42; C11 -1.58 1.41 2.32; H12 -2.38 0.73 2.64; C13 -0.41 1.73 3.08; H14 -0.17 1.36 4.07; C15 1.98 0.03 2.61; H16 2.19 1.07 2.87; C17 2.82 -0.59 1.60; H18 3.53 0.05 1.07; C19 3.00 -1.99 1.59; H20 3.88 -2.38 1.06; C21 2.53 -2.81 2.77; H22 3.37 -2.78 3.49; H23 2.41 -3.87 2.49; C24 1.25 -2.29 3.44; H25 1.20 -2.64 4.48; H26 0.37 -2.72 2.93; C27 1.16 -0.78 3.44; H28 0.77 -0.33 4.36; O29 1.36 2.68 0.94; Rh(s) -0.98 -0.54 -0.84; Rh(s) 0.94 1.21 -0.24; Rh(s) 1.46 -1.44 0.06; Rh(s) 0.17 3.87 -0.11; Rh(s) -1.62 2.02 -0.62; O(l) -3.95 4.28 -0.20; O(l) -3.51 1.59 -0.26; O(l) 6.20 0.85 0.70"}}, "notes": ["Rh(MeCp)(chd)* is bound differently on the clean face (Rh to 5 Rh; C to 1 Rh (×5)), so the two faces' values are of unlike states.", "Some of the clean face's values are from a cell of another width.", "The clean face's top is no saddle."], "doubts": ["Some of these results are doubtful; see the notes after them."], "notes_on_the_results": {"doubts": ["Rh(MeCp)(chd)* on the clean face has a ring that lies on the slab, and holds its Rh by only one carbon, so it's well on the way to splitting.", "Past the top the new bond has formed, but the products are still joined. DFT didn't follow the rest of the way, so the barrier may be too low."]}, "run_times": ["a search for a fragment's layers with the learned potential PET-MAD (160 atoms): 5,590 s on 16 vCPUs (Intel Xeon).", "anneals by molecular dynamics, and relaxations with a learned potential, and not DFT (134 atoms): 45 s on one shared H100.", "relaxations with a learned potential, and not DFT (134 atoms): 1 s on one shared H100.", "rev-vdW-DF2 relaxation of a slab in our DFT code, 5 runs (134 atoms): 206 to 1,100 s each on 16 vCPUs (AMD EPYC, Intel Xeon).", "rev-vdW-DF2 single point on a slab in our DFT code, with a search for lower electronic states, 4 runs (134 to 163 atoms): 123 to 1,066 s each on 16 vCPUs (AMD EPYC, Intel Xeon).", "a search for a fragment's poses with the learned potential PET-MAD (148 atoms): 2,821 s on 16 vCPUs (AMD EPYC).", "a search for a step's saddles with the learned potential PET-MAD, 2 runs (149 to 163 atoms): 3,179 to 7,861 s each on 16 vCPUs (AMD EPYC, Intel Xeon).", "a search for a fragment's poses among spectators with the learned potential PET-MAD (162 atoms): 3,549 s on 16 vCPUs (Intel Xeon).", "rev-vdW-DF2 search for a saddle and its ends in our DFT code, with the learned potential PET-MAD choosing the steps (163 atoms): 4,103 s on 16 vCPUs (AMD EPYC).", "r²SCAN+rVV10 single point on a slab in our DFT code, with a search for lower electronic states, 2 runs (134 to 163 atoms): 483 to 679 s each on 16 vCPUs (AMD EPYC, Intel Xeon).", "optB88-vdW single point on a slab in our DFT code, with a search for lower electronic states, 2 runs (134 to 163 atoms): 159 to 192 s each on 16 vCPUs (AMD EPYC, Intel Xeon).", "RPBE single point on a slab in our DFT code, with a search for lower electronic states, 2 runs (134 to 163 atoms): 86 to 120 s each on 16 vCPUs (AMD EPYC).", "rev-vdW-DF2 force constants of an adsorbate by finite differences in our DFT code, 5 runs (163 atoms): 2,108 to 2,477 s each on 16 vCPUs (AMD EPYC)."]}